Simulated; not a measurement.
{"formula": "In3PO4", "space_group": "P6_3", "property": "point defect", "of": {"defect": "F on O's site", "site": ["O", "6c", 0.1319, 0.5513, 0.6177]}, "method": {"name": "HSE06 supercell at one k-point, with the atoms held where r²SCAN left them after a search in PBEsol, and corrected for its size", "program": "VASP 6.6.1, with our DFT code for the band gap and the permittivities, our DFT code for the step to the valence-band top, and pydefect 0.10.1 for the correction", "known_error": "Twenty donors' levels were 0.13 eV from measured ones on average, but the eight deeper than 0.1 eV were 0.3 off and the worst 1.2. Any check of this hybrid's levels against measurement, here or in the notes, used r²SCAN's step from the supercell's highest filled level to the valence-band top. None was repeated with the hybrid's own step, which is used here. That step is calculated in our DFT code, and is taken to be the same in VASP."}, "notes": ["Charges from +1 to −1 were calculated, in a supercell of 48 atoms whose images lie 9.6 Å apart. There, at one mean-value k-point, away from Γ, VASP relaxed twelve defect structures with PBEsol, and then, with r²SCAN, the best at each charge that the defect held. A relaxation stops, often at its first step in the second functional, once it is predicted to gain under 4 meV more in the first or 8 meV in the second, and that gain is counted. One that runs out of steps may have up to 50 meV left. The size correction (after Kumagai and Oba) uses a static permittivity of 19.4 to 19.8 by axis. Of two sites it is on the one that is lowest at a charge of +1, by 0.01 eV in PBEsol. Its other charges were started only there, and on another site its levels may differ.", "Only the nearest neighbours are listed, so longer bonds may be left out.", "The remaining notes are on the crystal's structure and ground state.", "The gap of an oxide of Zn, Cd, In or tetravalent Sn in r²SCAN is often half the real one."], "structure": {"cell": {"a": 8.324, "c": 4.835}, "sites": [["In", "6c", 0.0871, 0.351, 0], ["P", "2b", "1/3", "2/3", 0.5107], ["O", "2b", "1/3", "2/3", 0.1896], ["O", "6c", 0.1319, 0.5513, 0.6177]], "relaxed_in": "r²SCAN", "starting_structure": "a calculated one, made by putting other elements into a structure from the Materials Project or the Crystallography Open Database and relaxing it with the learned potential PET-OMat"}, "values": {"host_band_gap_eV": 1.18, "stable_charges": [1, -1], "transition_levels": [{"charges": "+1/-1", "above_valence_band_eV": 0.73, "below_conduction_band_eV": 0.46}]}, "ground_state": {"method": "r²SCAN", "program": "our DFT code", "energy_above_hull_meV_per_atom": 51, "magnetic_order": "none"}, "notes_on_the_results": {"notes": ["VASP then ran HSE06 on three of the defect's structures and on the perfect cell, with the atoms held. Those are the states that were stable in r²SCAN or might become so, and the hybrid hasn't tested any other charge. The valence-band top is the perfect cell's highest level, moved by HSE06's own step from its k-point to the true top, and the gap of 1.2 eV is HSE06's by our DFT code. The step from the perfect cell's highest filled level to the valence-band top is 0.30 eV, by two HSE06 runs in our DFT code on r²SCAN's structures: the perfect supercell at its one k-point, and the crystal's own cell on a k-mesh. Having only one k-point shifts that level, usually downwards through the exact exchange, and counting the step from it cancels that error.", "As the Fermi level rises through the gap, the defect's charge goes from +1 to −1. (+1/−1) lies 0.73 eV above the valence-band top and 0.46 eV below the conduction-band bottom. It takes more than one electron at once (negative U), and there the charge 0 lies 0.16 eV higher.", "Counting from the valence-band top, the study from r²SCAN's energies, in the same gap, has (+1/−1) at 0.59 eV.", "At a charge of +1, it has 1 P at 1.61 Å, where O had 1 P at 1.55 Å. At a charge of −1, it has 2 In at 2.20 to 2.25 Å, where O had 1 P at 1.55 Å and 2 In at 2.40 Å (of which 1 P is now 3.21 Å away), and lies 0.7 Å off the site, and one P atom has moved 1.0 Å away from the defect's site."]}, "run_times": {"this_property": ["Our DFT code, r²SCAN single point (16 atoms, 45 k-points): 10 s on 4 vCPUs (Intel Xeon).", "Our DFT code, HSE06 single point with band energies (16 atoms, 96 k-points, bands at 4 k-points): 3.0 min on 16 vCPUs (AMD EPYC).", "Our DFT code, r²SCAN single point with band energies (16 atoms, 96 k-points, bands at 4 k-points): 21 s on 4 vCPUs (AMD EPYC).", "Our DFT code, r²SCAN DFPT Γ-point phonons, permittivity and Born charges with their ground state (16 atoms, 96 k-points, further k-points of its own for the field's response): 85 s on 16 vCPUs (AMD EPYC).", "pydefect, finite-size charge corrections, 13 runs: 2 to 4 s each on 4 vCPUs, summing to 34 s.", "Our DFT code, HSE06 single point of the perfect supercell for the step to the valence-band top (48 atoms, 1 k-point): 16 s on 16 vCPUs (Intel Xeon).", "Our DFT code, HSE06 single point with band edges for the step to the valence-band top (16 atoms, 80 k-points): 73 s on 16 vCPUs (Intel Xeon).", "Its runs, timed or not, include those on the perfect crystal, and the semilocal search for the defect's structures."]}}